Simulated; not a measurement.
{"title": "A matched pair for the selective deposition of HfO₂: HfCl₄, with pyridine as the inhibitor, on Cu(111) and on Al₂O₃", "precursor": "HfCl₄ [hafnium tetrachloride]", "inhibitor": "pyridine", "co-reactant": "H₂O [water]", "series": ["Selective deposition: HfCl₄ [hafnium tetrachloride], after each inhibitor, on two surfaces. The first is bare Cu(111), and the second is amorphous Al₂O₃ with 7.2 OH per nm²", "Selective deposition: HfCl₄ [hafnium tetrachloride], after pyridine, on two surfaces. The first is bare Cu(111), and the second is each member in turn"], "method": "Plane-wave PAW DFT, on periodic slabs. Learned potentials quenched any glass and proposed the poses and paths, and r²SCAN+rVV10 refined the lowest, so it gives the structures, bond lengths and charges. The other functionals' energies are single points on those structures, with hybrids only where the slab has a gap. A lower pose or path may exist, and only a few sorts of first reaction were searched. On a layer those were up to three sorts at what is left of the surface, and one attack on the inhibitor.", "known_errors": "Such calculations failed our test of whether they predict a measured selectivity. A kinetic rule, which we fixed beforehand, turned their energies into a call of growth on one surface, on the other, or with no selectivity. It was right for 22 of 50 published cases (44%), where always saying “no selectivity” is right for 25. Of the 25 selective cases it got 6 and had 3 backwards, and it called 9 of the other 25 selective. Where all the functionals agreed it was right for 19 of 38. On 24 further cases it got 11, as does that same guess. This tests the slabs, the energies and that rule together, and says nothing of any one energy's accuracy. The simpler comparisons of rates that are given here weren't tested themselves, and neither they nor the methods' agreement should be read as a forecast of whether or where a film grows. Each surface is one small, ideal patch, which is taken to stay as it is. A rate is that of the most reactive site that was found, however scarce, so a face with few such sites can seem as reactive as one with many. Steps, grain boundaries, dirt, later reactions, the precursor's decomposition in the gas and the growth of nuclei are left out, so a ratio of first steps' rates isn't a film's selectivity. This method's transition states missed our check against measurements: r²SCAN+rVV10 put 18 of 19, mostly of small molecules on silicon and metals, lower against the gas than experiments do, and was off by 0.38 eV on average (76% of their mean size, or 3.7 decades in a rate at 250 °C), and rev-vdW-DF2 by 0.30 eV (59%). A second check judged r²SCAN+rVV10's mean errors by pass marks that we fixed beforehand. Its measurements are mostly of small molecules, and its desorptions mostly of weakly bound ones, near 200 K. The 55 free-energy barriers to desorption from metals were 22% off, mostly too high, which passes, but is no better than guessing one value for all (rev-vdW-DF2 was 30% off, mostly too low, and misses). Without Au and Ag r²SCAN+rVV10's error is 32%, which would miss. The 31 on bare oxides and graphite were 18% off, which passes (rev-vdW-DF2 was 29% off, and misses). The 20 prefactors of desorption were 1.5 decades off, mostly too high, which only just passes, but is no better than guessing one value for all. The 16 free-energy barriers to a first reaction on metals were 26% off, mostly too low, which misses (rev-vdW-DF2 was 26% off, mostly too low, and misses). The 14 free-energy barriers to a layer's decomposition on metals were 51% off, mostly too high, which misses, and is no better than guessing one value for all (rev-vdW-DF2 was 50% off, and misses). The worst was four times too high, in a perfect layer that left its fragments no free site, and 3 more layers gave no value. The 10 chances that a precursor reacts at a collision were 4.2 decades off, too high in 8, which misses, and is no better than guessing one value for all (rev-vdW-DF2 was 4.0 decades off, too high in 8, and misses). About half of those references are our estimates from the dose that saturates a face, whereas the calculation is for its best site. The 12 chances that H₂ or CH₄ reacts at a collision with a metal were 1.6 decades off, too high in 12, which passes (rev-vdW-DF2 was 1.0 decades off, too high in 10, and passes). The 43 full layers' densities were 27% off, which misses. On metals the outcome was right for 42 of 43 molecules that react on heating, and 18 of 27 that leave whole, which misses. Another 5 of its slowest cases hadn't ended. No rate was checked for a precursor of Mo, Ru or Hf, on a native oxide, or for any precursor on a layer. The Al₂O₃ slab isn't in its lowest form. The values here count from the slab as it was prepared, unless they say otherwise.", "definitions": "Energies are electronic ones, in eV, with no zero-point term. A binding energy, a top and a reaction energy count from the surface and the molecule apart, and are negative where they lie lower. A reaction's top is its highest saddle, or what stands in for one, and its products may lie higher still. Its barrier is that top above the whole molecule's bound state, as it's given. No barrier was searched between that state and the gas or a path's start, so the desorption barrier is taken as the binding's size. A reaction's values are those of the site where its path was followed, and its product may lie lower at another. A table of the fastest reaction's rates takes each method's own fastest at each temperature. But on a layer each reaction's way in from the gas was followed too, and gives the top where it's the harder step. A layer's loss counts from the intact layer, with any co-reactant apart. It's that of one of the better-held molecules, so a weaker one may go sooner, and the last ones later. A method that has no value for it is given r²SCAN+rVV10's in the fates. Those and the uptakes are a freshly dosed layer's, before any co-reactant. A star marks what is bound to the surface, and ·H a molecule or ligand that has taken up a hydrogen.", "rates": {"about": "Rates are by transition-state theory, from each named method's energies on r²SCAN+rVV10's structures, with a value for each temperature. The spread is the range of the methods' logarithms. rev-vdW-DF2 and optB88-vdW are close kin, so their agreement shows little. Gases are ideal, with their translation, rigid rotation, symmetry number and spin. Calculated vibrations are r²SCAN+rVV10's harmonic ones, of the whole molecule and of the surface's light atoms that it engages. A small imaginary one counts as real, and any under 50 cm⁻¹ is raised to that. Vibrations from the clean face are r²SCAN+rVV10's harmonic ones for the same sort of state without the inhibitor, so they leave out any entropy that crowding takes. Estimated vibrations come from a rule of ours, which turns a gas's rigid motions into soft vibrations and is fitted to calculated ones, so their prefactors are only typical ones. On 919 calculated states, most of them outside that fit, it misses the free energy's thermal part by 12% on average (about 13-fold in a rate at 280 °C), and by far more with bulky ligands, so it's shifted to match a like calculated state where there is one. Every site is taken to cover 0.2 nm², to match the calculated one, to ignore its neighbours and to trap each molecule that strikes it while it's empty. Desorption follows from that by detailed balance. “At once” marks a constant over kT/h, about 10¹³ s⁻¹, where this theory fails and no spread is given. A reaction's rate is how fast an unreacted site is converted for good, if that were its only reaction. A product can fall back until its by-product leaves, or until a further step uses it up, which is assumed to take a second. Only the time that a site spends unreacted is counted, so a rate can exceed that step's. A layer's group that leaves as a molecule counts as lost only once it's in the gas. An H atom that splits off an arriving molecule on a metal is assumed not to return. The rate includes the wait for a molecule, so it can't exceed the collisions, and methods that all reach that limit may still differ on the barrier. Tunnelling, other conformers and a weakly bound molecule's free gliding are left out, so the spread isn't the whole error. These are single steps on an ideal face, and not rates of growth.", "celsius": [150, 250, 350], "pressures_Pa": {"precursor": 10, "inhibitor": 100, "co-reactant": 100}}, "surfaces": {"Cu(111)": {"is": "bare Cu(111)", "work_function_eV": {"r²SCAN+rVV10": 4.93}}, "Al₂O₃": {"is": "amorphous Al₂O₃ with 7.2 OH per nm²", "note": "This is one patch of 1.1 nm² of one glass, whose sites differ from each other and from other patches'.", "slab's_band_edges_from_the_vacuum_eV": {"r²SCAN+rVV10": {"highest_filled": -6.72, "lowest_empty": -2.14}, "HSE06-D3(BJ)": {"highest_filled": -7.6, "lowest_empty": -1.92}}}}, "precursor_on_the_clean_surfaces": {"Cu(111)": {"cell": "0.88 nm², 64 atoms before the gas, 4×4 k-points and 510 eV", "whole_molecule": {"held_by": "4 bonds between its Hf and the face's Cu and 3 bonds between its Cl and the face's Cu", "shortest_distances_Å": {"its Hf to the face's Cu": 2.51, "its Cl to the face's Cu": 2.43}, "its_most_stretched_bond": "Hf–Cl, by 8%", "bader_charge_of_the_bound_molecule_e": -0.3, "binding_energy_eV": {"r²SCAN+rVV10": -1.24, "rev-vdW-DF2": -0.72, "optB88-vdW": -0.78, "spread": "0.52 eV (42%)"}, "vibrations": "calculated", "desorption": {"log10_prefactor_per_second_at_250_C": 16.5, "log10_rate_constant_per_second": {"r²SCAN+rVV10": [3.0, 5.6, 7.4], "rev-vdW-DF2": [9.2, 10.6, 11.6], "optB88-vdW": [8.5, 10.1, 11.1], "spread": [6.2, 5.0, 4.2]}}}, "fastest_reaction_by_r²SCAN+rVV10_at_250_C": {"equation": "HfCl₄ → HfCl₃* + Cl*", "doubts": ["Some of these results are doubtful; see the notes after them."], "sort": "scission of its Hf–Cl bond", "lengths_at_its_top_Å": {"Hf–Cl, parting": 2.95}, "bader_charge_of_the_gas's_atoms_at_its_end_e": -0.21, "reaction_energy_eV": {"r²SCAN+rVV10": -1.19, "rev-vdW-DF2": -0.71, "optB88-vdW": -0.77, "spread": "0.48 eV (40%)"}, "vibrations": "calculated", "log10_prefactor_per_second_at_250_C": 12.8, "notes_on_the_results": {"doubts": ["By r²SCAN+rVV10 at 250 °C its product mostly falls back, so its rate rests on the assumed further step, and would be higher if that is quicker, as when its parts move apart on the metal or one of them desorbs."]}}}, "Al₂O₃": {"doubts": ["Some of these results are doubtful; see the notes after them."], "whole_molecule": {"held_by": "3 bonds between its Hf and the face's O, 1 bond between its Cl and the face's Al and 2 hydrogen bonds between its Cl and the face's H", "shortest_distances_Å": {"its Hf to the face's O": 2.19, "its Cl to the face's Al": 2.37, "its Cl to the face's H": 2.22}, "its_most_stretched_bond": "Hf–Cl, by 13%", "bader_charge_of_the_bound_molecule_e": -0.18, "binding_energy_eV": {"r²SCAN+rVV10": -2.61, "rev-vdW-DF2": -2.15, "optB88-vdW": -2.37, "HSE06-D3(BJ)": -2.77, "ωB97M-V": -2.84, "spread": "0.69 eV (26%)"}, "vibrations": "calculated", "desorption": {"log10_prefactor_per_second_at_250_C": 18.3, "log10_rate_constant_per_second": {"r²SCAN+rVV10": [-11.1, -5.4, -1.6], "rev-vdW-DF2": [-5.6, -1.0, 2.0], "optB88-vdW": [-8.2, -3.1, 0.3], "HSE06-D3(BJ)": [-12.9, -6.9, -2.9], "ωB97M-V": [-13.8, -7.7, -3.5], "spread": [8.2, 6.7, 5.5]}}}, "fastest_reaction_by_r²SCAN+rVV10_at_250_C": {"equation": "O–H* + HfCl₄ → O–HfCl₃* + HCl", "doubts": ["Some of these results are doubtful; see the notes after them."], "sort": "exchange of its Cl with the face's O–H", "lengths_at_its_top_Å": {"O–H, parting": 3.24, "H–Cl, forming": 1.29, "Hf–O, forming": 2.02}, "reaction_energy_with_the_by_product_in_the_gas_eV": {"r²SCAN+rVV10": -1.43, "rev-vdW-DF2": -1.12, "optB88-vdW": -1.25, "HSE06-D3(BJ)": -1.62, "ωB97M-V": -1.66, "spread": "0.54 eV (38%)"}, "desorption_barrier_of_the_by_product_eV": {"r²SCAN+rVV10": 0.29, "rev-vdW-DF2": 0.22, "optB88-vdW": 0.28, "HSE06-D3(BJ)": 0.29, "ωB97M-V": 0.26, "spread": "0.07 eV (24%)"}, "vibrations": "calculated", "log10_prefactor_per_second_at_250_C": 14.3, "notes_on_the_results": {"doubts": ["Its saddle is very loose, or another motion's."]}}, "other_reactions": [{"equation": "HfCl₄ → HfCl₃* + Cl*", "doubts": ["Some of these results are doubtful; see the notes after them."], "r²SCAN+rVV10": {"reaction_energy_eV": -2.44}, "notes_on_the_results": {"doubts": ["At 250 °C its product mostly falls back.", "Its product is only a shoulder just past the saddle, and no settled form of it was found."]}}], "notes_on_the_results": {"doubts": ["One of the face's protons moved to, or well towards, another atom under the bound molecule. The binding includes that, and no barrier to it was searched for."]}}}, "inhibitor_on_the_clean_surfaces": {"Cu(111)": {"cell": "0.88 nm², 64 atoms before the gas, 4×4 k-points and 510 eV", "whole_molecule": {"held_by": "1 bond between its N and the face's Cu", "shortest_distances_Å": {"its N to the face's Cu": 2.07}, "bader_charge_of_the_bound_molecule_e": 0.04, "binding_energy_eV": {"r²SCAN+rVV10": -0.98, "rev-vdW-DF2": -0.78, "optB88-vdW": -0.84, "spread": "0.20 eV (20%)"}, "vibrations": "calculated", "desorption": {"log10_prefactor_per_second_at_250_C": 16.4, "log10_rate_constant_per_second": {"r²SCAN+rVV10": [6.1, 8.1, 9.4], "rev-vdW-DF2": [8.5, 10.0, 11.0], "optB88-vdW": [7.7, 9.4, 10.5], "spread": [2.4, 1.9, 1.6]}}}, "fastest_reaction_by_r²SCAN+rVV10_at_250_C": {"equation": "pyridine → C₅H₄N* + H*, by C–H scission", "doubts": ["Some of these results are doubtful; see the notes after them."], "sort": "scission of one of its C–H bonds", "lengths_at_its_top_Å": {"C–H, parting": 1.57}, "bader_charge_of_the_gas's_atoms_at_its_end_e": -0.69, "reaction_energy_eV": {"r²SCAN+rVV10": -0.76, "rev-vdW-DF2": -0.35, "optB88-vdW": -0.32, "spread": "0.44 eV (58%)"}, "vibrations": "calculated", "log10_prefactor_per_second_at_250_C": 12.6, "notes_on_the_results": {"doubts": ["By r²SCAN+rVV10 at 250 °C its H could return within a second, so its rate holds only if that H is carried off."]}}}, "Al₂O₃": {"doubts": ["Some of these results are doubtful; see the notes after them."], "whole_molecule": {"held_by": "1 bond between its N and the face's Al", "shortest_distances_Å": {"its N to the face's Al": 2.04}, "bader_charge_of_the_bound_molecule_e": 0.01, "binding_energy_eV": {"r²SCAN+rVV10": -1.47, "rev-vdW-DF2": -1.34, "optB88-vdW": -1.48, "HSE06-D3(BJ)": -1.47, "ωB97M-V": -1.49, "spread": "0.15 eV (10%)"}, "vibrations": "calculated", "desorption": {"log10_prefactor_per_second_at_250_C": 17.1, "log10_rate_constant_per_second": {"r²SCAN+rVV10": [1.3, 4.3, 6.3], "rev-vdW-DF2": [2.8, 5.6, 7.4], "optB88-vdW": [1.1, 4.2, 6.3], "HSE06-D3(BJ)": [1.3, 4.3, 6.4], "ωB97M-V": [1.0, 4.1, 6.2], "spread": [1.8, 1.5, 1.2]}}}, "reactions": "None was found, of the sorts that are searched.", "notes_on_the_results": {"doubts": ["One of the face's protons moved to, or well towards, another atom under the bound molecule. The binding includes that, and no barrier to it was searched for."]}}}, "inhibitor_layers": {"Cu(111)": {"form": "a layer of C₅H₄N from pyridine, held by N–Cu and C–Cu bonds (pyridine → C₅H₄N* + ½ H₂)", "molecules_in_the_cell": 7, "molecules_per_nm2": 4.7, "height_Å": 5.3, "bonds_to_the_face": {"C–Cu": {"for_each_molecule": 1.7, "mean_Å": 2.06}, "N–Cu": {"for_each_molecule": 1.0, "mean_Å": 2.0}}, "share_of_the_face_hidden_from_above": 0.95, "widest_opening_from_above_Å": 1.0, "widest_opening_with_one_missing_Å": 2.7, "energy_of_adding_the_first_eV": {"r²SCAN+rVV10": -0.44, "rev-vdW-DF2": -0.2, "optB88-vdW": -0.22, "spread": "0.24 eV (55%)"}, "loss_by_H₂O": {"equation": "C₅H₄N* + H₂O → pyridine + OH*", "doubts": ["Some of these results are doubtful; see the notes after them."], "reaction_energy_with_the_by_product_in_the_gas_eV": {"r²SCAN+rVV10": 0.17, "rev-vdW-DF2": 0.15, "optB88-vdW": 0.19, "spread": "0.04 eV (24%)"}, "vibrations": "calculated", "log10_rate_per_molecule_per_second": {"r²SCAN+rVV10": [-5.6, -4.2, -3.2], "rev-vdW-DF2": [-6.6, -5.0, -3.9], "optB88-vdW": [-5.8, -4.3, -3.3], "spread": [1.0, 0.8, 0.7]}, "notes_on_the_results": {"doubts": ["A stretch of its way has no located saddle, and a higher one may lie there."]}}, "notes_on_the_results": {"doubts": ["At 200 °C, with the inhibitor at 100 Pa and what it gives off at 0.1 Pa, this layer's free energy is about 0.8 eV a cell above that of a layer of 2 molecules, by r²SCAN+rVV10 and a lone molecule's thermal terms. So it would fill only with more of the inhibitor, or less of that gas."]}}, "Al₂O₃": {"form": "a layer of whole pyridine molecules (pyridine → pyridine*)", "doubts": ["Some of these results are doubtful; see the notes after them."], "molecules_in_the_cell": 1, "molecules_per_nm2": 0.9, "height_Å": 4.3, "bonds_to_the_face": {"N–Al": {"for_each_molecule": 1.0, "mean_Å": 2.04}}, "share_of_the_face_hidden_from_above": 0.2, "widest_opening_from_above_Å": 8.3, "face's_protons_left_in_the_cell": {"O–H": 8}, "energy_of_adding_the_first_eV": {"r²SCAN+rVV10": -1.46, "rev-vdW-DF2": -1.35, "optB88-vdW": -1.49, "HSE06-D3(BJ)": -1.44, "ωB97M-V": -1.48, "spread": "0.14 eV (10%)"}, "notes_on_the_results": {"doubts": ["The layer that we call full hides 20% of the face, not counting the face's own groups, and has an opening 8.3 Å wide. One more molecule can be added, and only our criterion on its energy stops the layer there."]}}}, "precursor_on_a_full_layer": {"Cu(111)": {"note": "These take the layer as given, though r²SCAN+rVV10 doesn't show it to stay at 350 °C.", "cell": "1.48 nm², with 178 atoms in the slab and its layer, 2×2 k-points and a cutoff of 510 eV", "not_searched": ["The products of an attack at the N that anchors the inhibitor, with a ligand going to the face's Cu didn't keep their bonds as DFT relaxed them."], "whole_molecule": {"held_by": "no bond or hydrogen bond, going by distances", "shortest_distances_Å": {"its Hf to an inhibitor's H": 3.07}, "height_of_its_Hf_above_the_undisturbed_layer's_highest_heavy_atom_Å": 3.6, "bader_charge_of_the_bound_molecule_e": -0.15, "binding_energy_eV": {"r²SCAN+rVV10": -0.38, "rev-vdW-DF2": -0.34, "optB88-vdW": -0.5, "spread": "0.16 eV (42%)"}, "vibrations": "estimated", "desorption": {"log10_rate_constant_per_second": {"r²SCAN+rVV10": ["at once", "at once", "at once"], "rev-vdW-DF2": ["at once", "at once", "at once"], "optB88-vdW": [11.9, 12.8, "at once"]}}}, "fastest_reaction_by_r²SCAN+rVV10_at_250_C": {"equation": "HfCl₄ → HfCl₃* + Cl*", "doubts": ["Some of these results are doubtful; see the notes after them."], "sort": "scission of its Hf–Cl bond", "lengths_at_its_top_Å": {"Hf–Cl, parting": 3.4}, "reaction_energy_eV": {"r²SCAN+rVV10": 0.29, "rev-vdW-DF2": 0.66, "optB88-vdW": 0.53, "spread": "0.37 eV (128%)"}, "vibrations": "from the clean face and estimated", "log10_prefactor_per_second_at_250_C": 12.7, "notes_on_the_results": {"doubts": ["By r²SCAN+rVV10 at 250 °C its product mostly falls back, so its rate rests on the assumed further step, and would be higher if that is quicker.", "The search moved inhibitors by up to 2.0 Å across the face, and the energies include that. No barrier to those moves was calculated, so the layer may block more than this shows."]}}}, "Al₂O₃": "It wasn't calculated, since this layer isn't shown to stay at any of these temperatures, by any of the methods."}, "precursor_on_a_layer_with_one_molecule_missing": {"Cu(111)": {"note": "These take the layer as given, though r²SCAN+rVV10 doesn't show it to stay at 350 °C.", "cell": "1.48 nm², with 168 atoms in the slab and its layer, 2×2 k-points and a cutoff of 510 eV", "doubts": ["Some of these results are doubtful; see the notes after them."], "whole_molecule": {"held_by": "bonding of its Hf to an inhibitor's C", "shortest_distances_Å": {"its Hf to an inhibitor's C": 2.66}, "height_of_its_Hf_above_the_undisturbed_layer's_highest_heavy_atom_Å": 1.2, "bader_charge_of_the_bound_molecule_e": -0.14, "binding_energy_eV": {"r²SCAN+rVV10": -0.73, "rev-vdW-DF2": -0.6, "optB88-vdW": -0.83, "spread": "0.23 eV (32%)"}, "vibrations": "estimated", "desorption": {"log10_prefactor_per_second_at_250_C": 16.8, "log10_rate_constant_per_second": {"r²SCAN+rVV10": [8.9, 10.4, 11.5], "rev-vdW-DF2": [10.4, 11.6, 12.4], "optB88-vdW": [7.7, 9.4, 10.6], "spread": [2.7, 2.2, 1.8]}}}, "notes_on_the_results": {"doubts": ["The whole precursor also has a lower state between the inhibitors. In r²SCAN+rVV10 it lies at -1.30 eV from the gas, and a held structure on that way in at -0.63. The rates don't wait in it, and so may be too high where it's cool."]}}, "Al₂O₃": "It wasn't calculated, since this layer isn't shown to stay at any of these temperatures, by any of the methods."}, "comparison": {"about": "These are calculated steps on ideal slabs, and no forecast of whether or where a film grows, even where the methods agree. A rule that we built on such steps called 22 of 50 published cases of selective deposition rightly (44%), where always saying “no selectivity” gets 25. What follows comes from the same states as the rates above. The precursor's uptake is how often an empty site gains it for at least a second. Where the bound molecule stays that long, every collision is assumed to count, less any that a calculated saddle before that state turns back. Otherwise it's the collisions times the chance of its likeliest reaction that leaves its central atom there. It has a range where a product can fall back or carry that atom off, or where the whole molecule, if it ignored its neighbours, would fill most sites but leaves within a second, as the further step that uses that state up takes a second or no time. Where r²SCAN+rVV10 has a by-product leave within that second, its calculated exit is the further step, and gives no range. By our own criterion the inhibitor stays where a lone molecule takes the layer's form within 100 s at 100 Pa, and then can't return to the gas within a second. A form that loses an H to a metal, or an acidic one to a bare metallic nitride's N or a metal's adsorbed O (whose hop to the metal is assumed), stays instead unless it's over 0.2 eV uphill in free energy, with that H adsorbed or gone as H₂ at 0.1 Pa, and always where we lack the H's energy. The layer is then taken to be complete, unless heat removes one of its molecules, or takes one over the top of a scission on a metal (other than a β hydrogen's), within a second, which may only thin it, and the precursor then has no rate. Nor has it where a form that wouldn't last crosses such a top, or loses one of two fragments other than H, sooner than it returns to the gas. Otherwise, where no form stays the surface is taken to be clean, though a few molecules may still break there, and where only another form does, whose layer wasn't calculated, the precursor has no rate. A layer is full by our own cut-off on what a further molecule gains, and a missing molecule's site is as it was before the inhibitor came. Further bonds, cross-links and reactions of a molecule's leftover ligands are left out, and only a few sorts of loss were searched. A form that has given off a by-product is assumed not to return, though on a hydroxylated oxide it might, by taking a neighbouring OH's proton.", "the_inhibitor's_fate": {"Cu(111)": {"note": "These leave out its decomposition, which has no calculated rate.", "r²SCAN+rVV10": ["stays but may not fill its layer", "stays only if its by-product can't return", "doesn't stay"], "rev-vdW-DF2": ["doesn't stay", "doesn't stay", "doesn't stay"], "optB88-vdW": ["doesn't stay", "doesn't stay", "doesn't stay"]}, "Al₂O₃": {"r²SCAN+rVV10": ["doesn't stay", "doesn't stay", "doesn't stay"], "rev-vdW-DF2": ["doesn't stay", "doesn't stay", "doesn't stay"], "optB88-vdW": ["doesn't stay", "doesn't stay", "doesn't stay"], "HSE06-D3(BJ)": ["doesn't stay", "doesn't stay", "doesn't stay"], "ωB97M-V": ["doesn't stay", "doesn't stay", "doesn't stay"]}}, "log10_of_the_precursor's_uptake_on_Cu(111)_over_that_on_Al₂O₃": {"without the inhibitor": {"r²SCAN+rVV10": ["-3.0 to 0.0", "-5.5 to 0.0", "-7.2 to 0.0"], "rev-vdW-DF2": ["-8.8 to 0.0", "-10.2 to 0.0", "-11.1 to -0.1"], "optB88-vdW": ["-8.1 to 0.0", "-9.6 to 0.0", "-10.6 to 0.0"], "spread": [5.8, 4.7, 3.9]}}, "at_250_C": {"the inhibitor": "By r²SCAN+rVV10, on Cu(111) the inhibitor stays only if its by-product can't return, and on Al₂O₃ it doesn't stay. On Cu(111) the layer's form lasts only if the H that it loses is carried off. On Cu(111) the full layer's free energy is about 1.2 eV a cell above that of the clean face, with its by-product at 0.1 Pa, so it may not fill. On Cu(111) no rate is given for the layer's loss by heat. By rev-vdW-DF2 and optB88-vdW, on Cu(111) it doesn't stay.", "without the inhibitor": "By r²SCAN+rVV10, on Cu(111) the precursor is taken up by reacting (HfCl₄ → HfCl₃* + Cl*), at about 10^-1 s⁻¹, or at about 10^4 s⁻¹ if that product, which can fall back, is used up at once. On Al₂O₃ the precursor binds by 2.6 eV and stays, and is assumed to be taken up at every collision, which is an upper limit, as any barrier on its way in is left out. Its calculated uptake is left undecided between the two by all 3 methods."}}, "run_times": {"about": "Measured hours of all the calculations that this pair draws on, most of which other records share. A card is a GPU.", "programs": ["dft", "dft", "PET-MAD-S 1.6.0", "dft-python", "simple-dftd3 1.7"], "r²SCAN+rVV10": {"core_hours": 738.42}, "rev-vdW-DF2": {"core_hours": 134.42}, "optB88-vdW": {"core_hours": 137.75}, "HSE06-D3(BJ)": {"core_hours": 0.2, "card_hours": 0.06}, "ωB97M-V": {"core_hours": 0.41, "card_hours": 0.12}, "searches, and other runs": {"core_hours": 487.43, "card_hours": 0.17}}}